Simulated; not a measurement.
{"formula": "Fe6BP", "space_group": "C2", "property": "Bader charges", "method": {"name": "r²SCAN, with Bader's analysis of the density", "program": "our DFT code", "known_error": "In our tests on over 100 crystals, our DFT code's and VASP's mean charges of an element differed by 0.01 e in the median, and by about 0.3 e at most, in perchlorates, where our DFT code's match a calculation with all the electrons."}, "notes": ["Sites are numbered by element in the order of the structure's list, and are given only where an element's atoms differ by 0.05 e or more.", "A Bader charge is not an oxidation state: in a salt it's usually smaller, and in an alloy it also counts how the atoms share the space.", "Our own script averages the atoms' charges, and gives any maximum of the density on a bond between two like atoms of a non-metal or metalloid to those atoms.", "Electrons between the atoms, as in an electride, count as an atom's unless the density has a maximum there.", "The remaining notes are on the crystal's structure and ground state.", "r²SCAN puts the magnetic metals Cr, Fe and Co too low in energy beside many of their compounds, so one that has been made can seem unstable, most of all where that element is among its competing phases.", "r²SCAN can give a metal moments that are too large, or that the real one lacks, and can choose the wrong order."], "values": {"mean_charges_e": {"Fe": 0.3, "B": -0.81, "P": -1.01}, "charges_of_unlike_sites_e": {"Fe1": 0.34, "Fe2": 0.3, "Fe3": 0.26, "Fe4": 0.4, "Fe5": 0.25, "Fe6": 0.27}, "mean_basin_volumes_Å3": {"Fe": 10.4, "B": 9.2, "P": 13.7}}, "structure": {"cell": {"a": 12.445, "b": 4.327, "c": 8.534, "beta": 132}, "sites": [["Fe", "4c", 0.0229, 0, 0.3802], ["Fe", "4c", 0.082, 0.2512, 0.97], ["Fe", "4c", 0.0955, 0.763, 0.1858], ["Fe", "4c", 0.1345, 0.4933, 0.6509], ["Fe", "4c", 0.1707, 0.7536, 0.9507], ["Fe", "4c", 0.2049, 0.259, 0.3995], ["B", "4c", 0.027, 0.5106, 0.3227], ["P", "4c", 0.2112, 0.9972, 0.7421]], "relaxed_in": "r²SCAN", "starting_structure": "a calculated one from the Materials Project"}, "ground_state": {"method": "r²SCAN", "program": "our DFT code", "energy_above_hull_meV_per_atom": 21, "magnetic_order": "ferromagnetic"}, "run_times": {"this_property": ["Our DFT code, r²SCAN single point with Bader charges (16 atoms, 576 k-points, spin-polarised): 2.5 min on 16 vCPUs (AMD EPYC)."]}}